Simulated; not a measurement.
{"formula": "ZrIn3", "space_group": "I4/mmm", "property": "surface energy and work function", "of": {"face": "(0 0 1)", "terminations": ["ZrIn, with 2 In at 2.47 Å beneath it as cut", "2 In, with ZrIn at 2.47 Å beneath it as cut"]}, "method": {"name": "r²SCAN on a slab", "program": "our DFT code", "known_error": "In our r²SCAN tests, work functions were 0.2 eV too low on average and up to 0.7 (37 faces of 16 crystals), and five elements' mean surface energies within 21% of measurement; compounds' are untested."}, "notes": ["The surface stress is rough: in our test on one face of a metal, it went from 0.8 to 1.9 N/m with the mesh and the thickness.", "The cut breaks 22.1 In–In (3.26 Å) and 22.1 Zr–In (3.26 Å) bonds per nm², for the two new faces together.", "The slab's two sides differ, so its energy and stress are their means, and any pair of numbers is in the order of the terminations.", "The slab is bare and stoichiometric. A learned potential (PET-OMat) chose its cut and starting positions, from which r²SCAN relaxed it, with its middle held. A reconstruction may have been missed, and no other thickness was tried."], "caution": "The crystal's structure or ground state is in some doubt; see the notes after the results.", "values": {"mean_surface_energy_J_per_m2": 1.16, "work_function_eV": [4.02, 4.35], "mean_tensile_surface_stress_averaged_over_directions_N_per_m": 1.1, "outer_atoms_move_out_from_slab_middle_A": [{"Zr": -0.12, "In": 0.34}, {"In": -0.03}]}, "structure": {"cell": {"a": 4.255, "c": 9.888}, "sites": [["Zr", "2a", 0, 0, 0], ["In", "2b", 0, 0, 0.5], ["In", "4d", 0, 0.5, 0.25]], "relaxed_in": "r²SCAN", "starting_structure": "a calculated one from the Materials Project", "slab": {"atoms": 12, "thickness_A": 14.8, "surface_cell": {"a": 4.26, "b": 4.26, "gamma": 90.0}}}, "ground_state": {"method": "r²SCAN", "program": "our DFT code", "energy_above_hull_meV_per_atom": 0, "magnetic_order": "none"}, "notes_on_the_results": {"notes": ["The remaining notes are on the crystal's structure and ground state.", "Only estimates put some other structures of this formula higher, so one may still be lower. They rest partly on a stored DFT result in ABINIT's r²SCAN, shifted by a fit to the scale of our DFT code's r²SCAN, and partly on a structure that a learned potential relaxed, and DFT didn't."]}, "run_times": {"this_property": ["The learned potential PET-OMat, first guess at the structure, which DFT may not use (4 atoms): 8 s on 4 vCPUs (AMD EPYC).", "The learned potential PET-OMat, screening and relaxations of candidate slabs, 3 runs (at most 112 atoms): from 32 s (1 face) to 1.9 min (12 faces) on 16 vCPUs, summing to 3.0 min.", "Our DFT code, r²SCAN relaxation in a fixed cell, 4 runs (cell with vacuum): from 14 s (12 atoms, 81 k-points, 5 steps) to 50 s (32 atoms, 35 k-points, 5 steps) on 16 vCPUs (AMD EPYC), summing to 2.3 min.", "Our DFT code, r²SCAN single point, 4 runs: from 28 s (8 atoms, 1,190 k-points) to 55 s (32 atoms, 70 k-points, cell with vacuum) on 16 vCPUs (AMD EPYC), summing to 2.7 min.", "Our DFT code, r²SCAN single point, 4 runs: from 26 s (12 atoms, 169 k-points, cell with vacuum) to 56 s (4 atoms, 2,340 k-points) on 4 vCPUs (AMD EPYC), summing to 2.5 min.", "Together these used 2.3 vCPU-hours.", "These runs were for 4 cuts of its faces together."]}}